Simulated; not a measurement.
{"film": "NiSi", "face": "NiSi(111)", "precursor": "Ni(EtCp)2", "co_reactants": ["SiH3Cl"], "abbreviations": {"EtCpH": "1-ethylcyclopentadiene, C7H10", "EtCp": "ethylcyclopentadienyl, C7H9"}, "about": "A calculated cycle of thermal atomic layer deposition (ALD), in growth on one face of the film itself, so it says nothing of nucleation on another material. Its values are calculated, and use a measurement only where they say so. The precursor and the process may never have been tried, and volatility wasn't calculated. * marks an adsorbed species, (g) a gas and (s) a solid. Formulas show which atoms are joined, and no multiple bonds.", "caveat": "In rev-vdW-DF2's tests of this slab with Cl, CO and an adatom, a finer k-mesh than the energies' moved an energy of adsorption by up to 0.01 eV (0.8%), a wider cell (where the site was the same) by 0.009 eV (0.7%), and more held layers by 0.03 eV (2.3%), where the percentages are of those energies' mean size.", "series": ["Thermal ALD on NiSi(111) with SiH3Cl, in which the metal's precursor changes", "Thermal ALD on NiSi(111) from Ni(EtCp)2, in which the co-reactant changes", "Thermal ALD from Ni(EtCp)2 and SiH3Cl, in which the film or its face changes"], "conditions": "Ni(EtCp)2 at 10 Pa for 2 s, then SiH3Cl at 100 Pa for 10 s, each followed by 5 s in vacuum.", "method": {"slab": "The slab was cut from the crystal at rev-vdW-DF2's lattice (a = 5.156, b = 3.364, c = 5.600 Å), and is 8.2 Å thick, with its lowest 57% of atoms held and Ni and Si outermost. In rev-vdW-DF2 it had the lowest surface energy, by only 1 to 3%, of 39 endings of 9 low-index faces that aren't polar, each in its smallest cell, at chemical potentials midway between those of the film's equilibria with its two neighbouring solids.", "dft": "Plane-wave PAW DFT in our DFT code. Each adsorbed fragment and each step was calculated alone on a slab about 11 to 14 Å wide. Learned potentials proposed poses and paths, and rev-vdW-DF2 gave the structures and the adsorbates' harmonic vibrations. r²SCAN+rVV10, optB88-vdW and RPBE are single points on those. optB88-vdW is close kin to rev-vdW-DF2, so their agreement shows little. RPBE has no dispersion, and can leave a molecule unbound on those structures, which acts as a false barrier to its landing, so its kinetics means little for bulky precursors.", "network": "The steps were listed by rule: the loss of each ligand, the scissions of small fragments, chosen transfers of H and of ligands, and the ways to volatile products. A step outside that list may be faster. A metal complex or silane that any of our cycles doses is taken only in the pose in which it lands, even where a step makes it on the face. Some have a form that is lower by 0.2 to about 2 eV, so such a step can be far too slow. A larger ligand breaks down only by the one or two routes that a rough search with the learned potential PET-MAD found easiest, and takes H in one order. That choice matters: for one Ru precursor, adding other cycles' carbon fragments cut the growth 7 to 600 times, and the precursor's own deposition thousands of times.", "rates": "Harmonic transition-state theory, on the adsorbates' own modes less a saddle's lowest, with those under 50 cm⁻¹ raised to that, and ideal gases with their full entropy. There's no tunnelling, and equivalent paths count once. Diffusion and a molecule's landing in its adsorbed state are assumed to have no barrier. An atom joins or leaves a solid, with no barrier, as a bare adatom. On a flat face a lone one usually lies well above the solid, so the last ligand may leave more easily at a real step or island. A metal atom can also do so with one of the face's O, as at a kink, and in a further run with one halogen. Either can give etching, which may or may not be real. Where DFT's layers of a compound film's own elements, or of Al or Zn, gather into islands, atoms also pass straight between those and the solids, which can speed etching as well as growth, though a step's values are a lone adatom's. Other atoms first have to leave theirs.", "simulation": "Our own mean-field rate equations, with 15 sites a nm² and nothing fitted to measurements, ran from the clean face for up to 100 cycles. Residues can go on building up for thousands, so even a growth that isn't marked as still changing may later fall, or stop. By-products never return, one with a metal, Si or B but no C or H leaves no faster than its vapour pressure in that functional allows (where it isn't also a reactant, and the calculated solids and 100 Pa of O2 can make it up; RPBE's is often many powers of ten above the others', and can give false etching), and the face keeps its structure. In a cycle, residues stay on top and block the face, and a solid that their chemical potentials favour is only noted. The precursor was also run by itself, on the steps that all its cycles on this face share, and once more with its metal's carbides, nitrides, oxides and phosphides free to grow and one atomic layer of the film within reach. Any carbon of its own can also become graphite, with no barrier, in a third such run, and in no other. In those three its own O, and its N except on a nitride, are crowded as its other fragments are. No other solid has a surface of its own, so the model can miss the growth of an oxide that ends a real window. The cycles ended sooner only where they repeated exactly, or were very slow to integrate. Any others are marked as still changing if their deposit varied by over 5% plus 0.005 atoms a nm² in the last 30, unless they swing. A swing's mean can depend on the time steps. The metal and each calculated compound of the film's two elements can grow, with no barrier to nucleation or to mixing, though a bare metal atom reaches a compound only through its pure solid, and one atomic layer of the earlier film can react in each cycle, or in the whole of a reactant's run by itself. Many windows rest on that depth. Si or B that nothing takes up stays adsorbed, so its dose limits itself by assumption. Bare foreign adatoms that are under 1e-20 a site name no solid, unless the face also holds islands of them, or bare carbon chains.", "crowding": "A fragment's binding weakens as in DFT's layers of it, or of one with the same two or more atoms other than H, and steeply beyond the densest, which a small cell can make too sharp for a large ligand. Any other, and NH3, is raised by the layer's spreading pressure times its van der Waals footprint, and if it's volatile by at most its binding. Any attraction in DFT's layers is left out, unless single atoms gather into islands. A gas with a calculated vapour pressure counts as volatile above 1e-4 Pa, a sharp switch that can itself start or stop the growth. Only this cycle's own layers lend their curves, so another cycle on this face may crowd the same fragment differently. A molecule that may lie on top of the layer takes almost no room, so one that evaporates slowly can pile up past a layer. A metal complex's saddle is raised as its reactants are, and any other by the mean of its two sides. There are no hydrogen bonds between unlike species, so NH3 and H2O are hindered too much. In 5678 of our rev-vdW-DF2 calculations of a fragment or a saddle in a layer of another, made after this rule was chosen, the mean rise was 0.52 eV, and 0.80 eV by this rule, whose mean error was 0.50 eV (77% of the rises' mean size). 40% of those layers were of O, CO, Cl or F, and 75% on pure metals. A full layer can jam, since a step's products need their whole size in it, which can give a false lack of growth. Growth can be very sensitive to those sizes: making one residue 7% smaller cut one cycle's a hundredfold, and giving fragments that differ only in H their own sizes, in place of one, moved some onsets by over 200 K, in several functionals alike. The model also assumes that H crowds only H, that bare metal atoms crowd only each other, that a co-reactant's own O, N, halogen, Si, B, Al or Zn species crowd only each other (but for O beside a halide or oxide precursor), and that all the rest crowd each other. In DFT's layers those groups do crowd each other. The assumption stands in for a real layer's defects and for reactions on top of it, so the groups' amounts can add up to more than a real face holds. One further run has a single group. Where a layer was calculated in two cells, and its lone fragment binds more strongly in the wider one than in the narrower, that gain is left out, as is any smaller repulsion."}, "checks_against_measurements": ["This model missed our pass mark against published processes (70% of each outcome right, and temperatures within 50 K, better than guessing their median and 75% in order). So did an earlier version, whose cases guided its changes. It ran at its own doses, on flat faces, and is fitted to no case, but wasn't built blind to any. Growth counted, self-limited or not, at any temperature that the paper tried, unless one foreign solid stayed favoured. The figures are rev-vdW-DF2's. Its new cases are too few for a pass. Of 6 processes that grew the metal, it grew it in 3, but all of those are just old cases with one more dose. In 6 that grew an oxide or a nitride, it grew no metal, but nothing else either. For 7 precursors, its temperatures of decomposition were a mean 219 K from the published ones (42% of the absolute temperature; +162 K with its sign), or 120 K (23%; +40 K) if their carbon can become graphite, against 85 K for guessing their median. Many of the published ones are only upper bounds, and one is disputed. On the old cases, which are no test of the changes, it grew the metal in 19 of the 24 that did (RPBE in 4, and rev-vdW-DF2 in 2 if every adsorbate crowds every other), and wrongly in 3 of the 11 that didn't. It was off by 78 K (16%; +58 K) in 18 lowest reported temperatures of growth, against 47 K for guessing, and by 267 K (50%; +255 K) in 8 of decomposition, or 126 K (24%; +37 K) with graphite, against 86 K. Temperatures outside 50 to 650 °C count as those ends, and without graphite 9 of the 15 precursors didn't decompose below 650 °C. Most of the processes that grew the metal burn the ligands of Ru, Rh or Ir, and none confirms the model's growth from a chloride, or of a silicide or an aluminide.", "Against the tabulated enthalpies of 26 whole reactions of 12 precursors (halides, carbonyls and RuO₄), for each molecule of precursor, the mean absolute error was 1.57 eV (47% of the mean size) in rev-vdW-DF2, 1.59 (47%) in r²SCAN+rVV10, 1.94 (57%) in optB88-vdW and 1.76 (52%) in RPBE. Every one was too far uphill in every method, so the methods' spread doesn't show this error. VASP repeated three of them in all but RPBE, and was a further 0.05 to 0.36 eV uphill (2% to 13% of the error). In rev-vdW-DF2, 93 differences between them of over 0.3 eV (5.1 on average) were 15% off, and 95% had the right sign. So rev-vdW-DF2 missed our pass mark (0.5 eV and 15%). For 3 that burn two precursors' ligands, the mean absolute error was 5.53 eV (8.9% of the mean size) in rev-vdW-DF2, 4.46 (7.1%) in r²SCAN+rVV10, 5.67 (9.1%) in optB88-vdW and 4.88 (7.8%) in RPBE. So rev-vdW-DF2 missed our pass mark (the same).", "Against 15 barriers of small molecules on Ru, Rh, Ir and NiAl, derived from measurements (three are those of functionals that match molecular beams, one of them RPBE), the mean absolute error was 0.41 eV (46% of the mean size) in rev-vdW-DF2, 0.50 (55%) in r²SCAN+rVV10, 0.35 (39%) in optB88-vdW and 0.16 (18%) in RPBE. On average rev-vdW-DF2 put the 7 from the gas 0.56 eV (77%) too low, the 5 splittings on the surface 0.29 eV (31%) too low and the 3 recombinations 0.28 eV (22%) too high. In rev-vdW-DF2, 29 differences between them of over 0.2 eV (0.87 on average) were 58% off, and 86% had the right sign. So rev-vdW-DF2 missed our pass mark (0.2 eV and 25%, with differences under 50% off and 85% right in sign). RPBE met it. Trends between faces are barely tested. No measured case had a halogen, a precursor or a large ligand, or was on Mo or a silicide.", "Against 9 binding energies of H, O and small molecules on Ru, Rh and Ir, derived from measurements, the mean absolute error was 0.33 eV (29% of the mean size) in rev-vdW-DF2, 0.49 (43%) in r²SCAN+rVV10, 0.33 (29%) in optB88-vdW and 0.29 (25%) in RPBE. In rev-vdW-DF2, all of them were too strong. RPBE's error is mostly that of NH₃ and two alkanes, which it binds too weakly or not at all. In rev-vdW-DF2, 7 differences between them of over 0.2 eV (0.61 on average) were 25% off, and 100% had the right sign. So rev-vdW-DF2 missed our pass mark (0.2 eV and 25%, with differences under 50% off and 85% right in sign). Trends between faces are barely tested. No measured case had a halogen, a precursor or a large ligand, or was on Mo or a compound."], "this_network": {"fragments": 86, "steps": {"with a saddle": 109, "with no saddle on their lowest proposed path": 2, "with an estimated top": 3, "dropped, since a fragment of theirs falls apart by itself": 1}, "layers": 13}, "how_steps_are_given": "Each functional's list is the reaction energy and the barrier (electronic, in eV), and log10 of the rate constant per second at 200, 300 and 400 °C. All are for the bare face, and count from reactants that lie apart, so crowding changes them. A rate is the constant times each reactant's coverage, and a landing's is for one site at its dose's pressure. The bonds and the prefactor are rev-vdW-DF2's, and the prefactor goes with the electronic barrier at 300 °C. The lists of fastest steps rank only scissions, chosen transfers and desorption, and not additions or most other reverse steps, which may be faster.", "cycle": {"simulation": "rev-vdW-DF2's at 325 °C", "outcome": "unlimited growth, off the film's composition, with solid C favoured", "its last cycle's balance for each Ni atom, to two figures, without traces but with side reactions, which an endless supply of gas can make huge": "Ni(EtCp)2(g) + 0.18 SiH3Cl(g) → 0.04 Ni3Si(s) + 0.75 Ni(s) + 2 cyclo[C(CHCH3)CHCHCHCH](g) + 0.087 SiCl2(g) + 1.3 H2(g)", "route": "One closed route along that cycle's net flows, for one unit of Ni. Others run beside it, so its net reaction needn't be the balance. On balance this route takes up no SiH3Cl.", "net": {"reaction": "Ni(EtCp)2(g) → Ni(s) + 2 cyclo[C(CHCH3)CHCHCHCH](g) + H2(g)", "electronic energy, and free energy at 200, 300 and 400 °C with each gas at 1 bar, in eV": {"rev-vdW-DF2": [1.43, -0.26, -0.55, -0.84], "r²SCAN+rVV10": [2.06, 0.37, 0.08, -0.21], "optB88-vdW": [1.38, -0.32, -0.61, -0.9], "RPBE": [1.06, -0.63, -0.93, -1.22]}, "agreement": "The functionals disagree on the sign at 300 °C, where they differ by up to 1.01 eV, or 186% of its mean size.", "by_other_methods": {"about": "Enthalpy at 298 K, partly from measurement. The gases and the solid's free atoms are in each method, in Gaussians, with rev-vdW-DF2's vibrations. The atoms condense by their elements' measured enthalpies of sublimation (CRC Handbook, 2000), and a compound forms from its elements in rev-vdW-DF2. It has no spin–orbit coupling, whose lowering of a heavy atom would put deposition further downhill. No rate or simulation uses it. Against the tabulated enthalpies of 12 reductions of gaseous halides and oxides by H₂, the mean absolute error was 0.46 eV (20% of the mean size) in ωB97M-V, 0.55 (23%) in ωB97M(2) and 0.35 (15%) in CCSD(T). So ωB97M-V missed our pass mark (0.5 eV and 15%). On the 26 reactions by which the slabs' methods were checked, the mean absolute error was 0.72 eV (21% of the mean size) in ωB97M-V, 0.85 (25%) in ωB97M(2) and 0.32 (9.4%) in CCSD(T). On the 3 that burn ligands, the mean absolute error was 1.68 eV (2.7% of the mean size) in ωB97M-V, 1.68 (2.7%) in ωB97M(2) and 0.32 (2.1%) in CCSD(T) (on the 1 that gave a value). No scored case had Rh or Ir. The double hybrid ωB97M(2) can break down on Ni and Co complexes: it gives 4.0 eV for Ni(CO)4 → Ni + 4 CO, over twice CCSD(T)'s 1.9. No scored case had Co.", "enthalpy_at_25_°C_eV": {"ωB97M-V": 1.56, "ωB97M(2)": 2.49}}}, "doses": [{"dose": "Ni(EtCp)2", "sum": "Ni(EtCp)2(g) → Ni(s) + 2 cyclo[C(CHCH3)CHCHCHCH](g) + H2(g)", "steps": [{"step": "Ni(EtCp)2(g) → Ni(EtCp)2*", "rev-vdW-DF2": [-2.15, 0.0, 3.7, 3.7, 3.6], "r²SCAN+rVV10": [-2.03, 0.0, 3.7, 3.7, 3.6], "optB88-vdW": [-2.21, 0.0, 3.7, 3.7, 3.6], "RPBE": [-0.59, 0.0, 1.8, 0.9, 0.3]}, {"step": "Ni(EtCp)2* → Ni(cyclo[C(CHCH3)CHCHCHCH])(EtCp)* + H*", "rev-vdW-DF2": [-1.63, 0.95, 4.9, 6.5, 7.6], "r²SCAN+rVV10": [-1.93, 1.0, 4.3, 6.0, 7.2], "optB88-vdW": [-1.55, 0.94, 4.9, 6.5, 7.6], "RPBE": [-0.31, 0.81, 6.3, 7.6, 8.5], "bonds_at_the_saddle": "C–H 1.68 Å", "log10_prefactor": 14.8}, {"step": "Ni(cyclo[C(CHCH3)CHCHCHCH])(EtCp)* → Ni(EtCp)* + cyclo[C(CHCH3)CHCHCHCH]*", "rev-vdW-DF2": [-1.09, 8.9, 9.8, 10.5], "r²SCAN+rVV10": [-1.11, 0.67, 7.1, 8.4, 9.3], "optB88-vdW": [-1.11, 0.32, 10.8, 11.5, 11.9], "RPBE": [-1.63, 0.0, 13.0, 13.1, 13.1], "bonds_at_the_saddle": "Ni–C 2.87 Å", "log10_prefactor": 14.3}, {"step": "Ni(EtCp)* → Ni(cyclo[C(CHCH3)CHCHCHCH])* + H*", "rev-vdW-DF2": [-0.65, 0.71, 6.5, 7.6, 8.4], "r²SCAN+rVV10": [-0.82, 0.72, 6.5, 7.6, 8.4], "optB88-vdW": [-0.63, 0.7, 6.6, 7.7, 8.5], "RPBE": [-0.5, 0.73, 6.4, 7.5, 8.3], "bonds_at_the_saddle": "C–H 1.80 Å", "log10_prefactor": 13.9}, {"step": "Ni(cyclo[C(CHCH3)CHCHCHCH])* → Ni* + cyclo[C(CHCH3)CHCHCHCH]*", "rev-vdW-DF2": [0.47, 1.0, 1.8, 3.7, 5.0], "r²SCAN+rVV10": [0.54, 1.02, 1.7, 3.5, 4.9], "optB88-vdW": [0.46, 0.99, 2.0, 3.8, 5.1], "RPBE": [0.53, 1.18, 0.0, 2.1, 3.7], "bonds_at_the_saddle": "Ni–C 2.14 Å", "log10_prefactor": 12.5}, {"step": "cyclo[C(CHCH3)CHCHCHCH]* → cyclo[C(CHCH3)CHCHCHCH](g)", "times": "2", "rev-vdW-DF2": [2.38, 2.38, -5.8, -1.5, 1.5], "r²SCAN+rVV10": [2.71, 2.71, -9.3, -4.4, -1.0], "optB88-vdW": [2.36, 2.36, -5.5, -1.3, 1.7], "RPBE": [0.95, 0.95, 9.5, 11.1, 12.2], "log10_prefactor": 19.5}, {"step": "2 H* → H2*", "rev-vdW-DF2": [1.15, 1.33, -0.4, 2.0, 3.7], "r²SCAN+rVV10": [1.43, 1.52, -2.3, 0.4, 2.3], "optB88-vdW": [1.15, 1.39, -1.0, 1.5, 3.2], "RPBE": [1.08, 1.35, -0.6, 1.8, 3.5], "bonds_at_the_saddle": "H–H 0.88 Å", "log10_prefactor": 13.7}, {"step": "H2* → H2(g)", "rev-vdW-DF2": [0.07, 0.07, 10.9, 10.9, 10.8], "r²SCAN+rVV10": [0.06, 0.06, 11.0, 11.0, 10.9], "optB88-vdW": [0.08, 0.08, 10.7, 10.7, 10.7], "RPBE": [-0.02, 0.0, 11.8, 11.6, 11.4], "log10_prefactor": 11.5}, {"step": "Ni* → Ni(s)", "reaction_energy_eV": {"optB88-vdW": 0.49, "RPBE": 0.59}}]}]}, "competing_reactions": {"fastest_steps_of_each_reactant_and_ligand": {"Ni(EtCp)2*": [{"step": "Ni(EtCp)2* → Ni(cyclo[C(CHCH3)CHCHCHCH])(EtCp)* + H*", "values": "as above"}, {"step": "Ni(EtCp)2* → Ni(EtCp)* + (EtCp)*", "note": "Its top isn't a converged saddle, but is held where a learned potential's was.", "rev-vdW-DF2": [-2.84, 4.9, 6.2, 7.1], "r²SCAN+rVV10": [-3.13, 0.49, 7.8, 8.5, 9.1], "optB88-vdW": [-2.74, 0.78, 4.8, 6.1, 7.0], "RPBE": [-2.06, 1.32, -1.0, 1.3, 2.9], "log10_prefactor": 12.9}, {"step": "Ni(EtCp)2* → Ni(EtCp)2(g)", "rev-vdW-DF2": [2.15, 2.15, -1.7, 2.1, 4.8], "r²SCAN+rVV10": [2.03, 2.03, -0.4, 3.2, 5.7], "optB88-vdW": [2.21, 2.21, -2.4, 1.6, 4.3], "RPBE": [0.59, 0.59, 13.0, 13.1, 13.1], "log10_prefactor": 21.0}], "SiH3Cl*": [{"step": "SiH3Cl* → SiH3Cl(g)", "rev-vdW-DF2": [0.35, 0.35, 11.6, 12.1, 12.4], "r²SCAN+rVV10": [0.37, 0.37, 11.5, 12.0, 12.3], "optB88-vdW": [0.41, 0.41, 11.0, 11.6, 11.9], "RPBE": [-0.18, 0.0, 13.0, 13.1, 13.1], "log10_prefactor": 15.2}, {"step": "SiH3Cl* → SiH2Cl* + H*", "rev-vdW-DF2": [-1.26, 0.17, 9.8, 10.1, 10.3], "r²SCAN+rVV10": [-1.47, 0.14, 10.2, 10.4, 10.6], "optB88-vdW": [-1.24, 0.22, 9.2, 9.6, 9.9], "RPBE": [-1.21, 0.27, 8.8, 9.3, 9.6], "bonds_at_the_saddle": "Si–H 1.50 Å", "log10_prefactor": 11.6}, {"step": "SiH3Cl* → SiH3* + Cl*", "rev-vdW-DF2": [-1.33, 6.8, 7.7, 8.3], "r²SCAN+rVV10": [-1.53, 0.44, 7.2, 8.0, 8.6], "optB88-vdW": [-1.3, 0.55, 6.1, 7.1, 7.8], "RPBE": [-1.27, 0.61, 5.5, 6.6, 7.4], "bonds_at_the_saddle": "Si–Cl 2.31 Å", "log10_prefactor": 11.9}], "(EtCp)*": [{"step": "(EtCp)* → cyclo[C(CHCH3)CHCHCHCH]* + H*", "rev-vdW-DF2": [0.12, 1.3, 1.0, 3.1, 4.7], "r²SCAN+rVV10": [0.09, 1.44, -0.4, 1.9, 3.6], "optB88-vdW": [0.08, 1.36, 0.4, 2.7, 4.2], "RPBE": [0.12, 1.44, -0.4, 2.0, 3.7], "bonds_at_the_saddle": "C–H 2.04 Å", "log10_prefactor": 14.6}]}, "the_precursor_alone": {"about": "One dose and purge of the precursor on the clean face at 400 °C, in rev-vdW-DF2's simulation.", "gases_given_off_less_taken_up_per_nm2": {"cyclo[C(CHCH3)CHCHCHCH](g)": 47, "H2(g)": 24, "Ni(EtCp)2(g)": -24, "EtCpH(g)": 0.0059}, "left_on_each_nm2": {"Ni*": 7.6, "Ni(cyclo[C(CHCH3)CHCHCHCH])*": 2.3}, "one_of_its_routes": "Ni(EtCp)2(g) → Ni* + 2 cyclo[C(CHCH3)CHCHCHCH](g) + H2(g)", "steps": [{"step": "Ni(EtCp)2(g) → Ni(EtCp)2*", "values": "as above"}, {"step": "Ni(EtCp)2* → Ni(cyclo[C(CHCH3)CHCHCHCH])(EtCp)* + H*", "values": "as above"}, {"step": "Ni(cyclo[C(CHCH3)CHCHCHCH])(EtCp)* → Ni(EtCp)* + cyclo[C(CHCH3)CHCHCHCH]*", "values": "as above"}, {"step": "Ni(EtCp)* → Ni(cyclo[C(CHCH3)CHCHCHCH])* + H*", "values": "as above"}, {"step": "Ni(cyclo[C(CHCH3)CHCHCHCH])* → Ni* + cyclo[C(CHCH3)CHCHCHCH]*", "values": "as above"}, {"step": "cyclo[C(CHCH3)CHCHCHCH]* → cyclo[C(CHCH3)CHCHCHCH](g)", "times": "2", "values": "as above"}, {"step": "2 H* → H2*", "values": "as above"}, {"step": "H2* → H2(g)", "values": "as above"}]}, "by_thermodynamics": {"about": "Each reactant's most favourable overall reaction by itself or with the film, whatever its rate, among the calculated solids and this network's gases, by rev-vdW-DF2's free energy at 300 °C.", "Ni(EtCp)2": {"reaction": "29 NiSi(s) + Ni(EtCp)2(g) → 15 Ni2Si(s) + 14 SiC(s) + 9 H2(g)", "electronic energy, and free energy at 200, 300 and 400 °C with each gas at 1 bar, in eV": {"rev-vdW-DF2": [-4.05, -9.72, -10.52, -11.3], "r²SCAN+rVV10": [-5.34, -11.01, -11.81, -12.59], "optB88-vdW": [-5.09, -10.76, -11.56, -12.34], "RPBE": [-0.19, -5.87, -6.67, -7.44]}, "agreement": "The functionals agree on the sign at 300 °C, where they differ by up to 5.14 eV, or 51% of its mean size."}, "SiH3Cl": {"reaction": "3/4 NiSi(s) + SiH3Cl(g) → 3/4 NiSi2(s) + 1/4 SiCl4(g) + 3/2 H2(g)", "electronic energy, and free energy at 200, 300 and 400 °C with each gas at 1 bar, in eV": {"rev-vdW-DF2": [-0.2, -0.54, -0.6, -0.66], "r²SCAN+rVV10": [-0.25, -0.59, -0.65, -0.71], "optB88-vdW": [-0.09, -0.43, -0.49, -0.55], "RPBE": [-0.02, -0.36, -0.42]}}}, "decomposition_in_the_gas": {"method": "Single points in Gaussian bases in our DFT code, on PBE0-D3(BJ) structures, for the single steps that a search with the learned potential OrbMol-v2 found likeliest. Saddles have transition-state theory's rates, and bonds that break without one a ceiling, from rejoining at every collision. The rates are for 10 Pa of the vapour in 100 Pa of N2, and are forward ones alone, so less is lost where the products rejoin. Surfaces, chains and routes of several steps aren't counted, and can be far faster. Against 5 measured rates of silanes' and aluminium alkyls' eliminations at high pressure, the rates were off by a mean factor of 18.1 in ωB97M-V, 19.8 in PBE0-D3(BJ) and 86.0 in r²SCAN-D4. As free-energy barriers, in ωB97M-V, 8 differences between them of over 0.2 eV (0.68 on average) were 29% off, and 100% had the right sign. So ωB97M-V missed our pass mark (tenfold, with differences under 50% off and 85% right in sign). No transition metal's rate was checked, nor the slowing at low pressure. These rates aren't in the simulation.", "Ni(EtCp)2": {"fastest_at_400_°C": "Ni(EtCp)2 → NiH(EtCp) + cyclo[C(CHCH3)CHCHCHCH]", "log10 of a ceiling on the calculated channels' forward rate per second at 200, 300 and 400 °C": {"ωB97M-V": [-12.8, -8.1, -4.6], "PBE0-D3(BJ)": [-11.4, -7.0, -3.7], "r²SCAN-D4": [-8.5, -4.0, -0.8], "ωB97M(2)": [-11.2, -6.0, -2.4]}}, "SiH3Cl": {"fastest_at_400_°C": "SiH3Cl → SiHCl + H2", "log10 of the calculated channels' forward rate per second at 200, 300 and 400 °C": {"ωB97M-V": [-16.1, -11.2, -7.7], "PBE0-D3(BJ)": [-14.9, -10.2, -6.9], "r²SCAN-D4": [-14.4, -9.8, -6.6], "ωB97M(2)": [-17.2, -12.1, -8.5], "CCSD(T)": [-16.5, -11.5, -8.0]}}}}, "simulated_growth": {"about": "Simulated every 25 °C. Growth is the metal's atoms a nm² in the last cycle, and counts from 0.15. It's unlimited, as in chemical vapour deposition, if it's over 30 or if a dose of the precursor by itself still deposits over a quarter as much after 200 to 1,900 s of it, on the shared steps, which lack any traps or routes that this cycle's add. That deposit may then still be changing, by tenfold or more. What one reactant deposits otherwise is named at about that share, and etching is a net loss of the metal. Such rates assume an endless supply of gas. Self-limited growth needn't be saturated, since the cycle may clear the residues that stop a reactant by itself. A window is where growth is self-limited, the metal's share of the deposit is within 9 at.% of the film's, the precursor doesn't go on depositing with its residues, and no foreign solid is named. One is named only if it's favoured at the end of every dose (in unlimited growth, of the precursor's), among the elements and the incomplete set of compounds, nearly all binary, that were calculated. The face also has to hold over one atom a nm² of each of its foreign elements, even if only in whole ligands, so a solid may be favoured within a window too. Of several, the one that gains most for each of its atoms is named, though another may be more stable. Where the cycles swing, and no solid passes that test in all of them, one that passes it in over half of them is named. All four functionals put every checked deposition from a halide, a carbonyl or RuO4 too far uphill, by about half of its enthalpy's mean size, so a lack of growth, or etching, may be false even where they agree.", "doubt": "Any metal from the precursor by itself grows at this compound face's rates, though it would soon cover the face, so such growth may be false. The precursor's carbon has no sink in the model's main runs, so any that stays shuts the face, and limits the growth by assumption. A lack of deposition by the precursor alone, or a window's upper end, is therefore no sign that it's stable. In the other limit, if its carbon can also become graphite with no barrier, which may be too easy, the precursor alone first goes on depositing at 325 °C in rev-vdW-DF2. Only bare C atoms and chains become graphite, so any other fragments can jam the face, and delay that by over 100 K.", "rev-vdW-DF2": {"outcomes": {"50 to 175 °C": "no growth of NiSi", "200 to 300 °C": "no growth of NiSi, with solid C favoured", "325 to 550 °C": "unlimited growth, off the film's composition, with solid C favoured", "575 to 650 °C": "unlimited growth, off the film's composition, with solid C favoured; the precursor by itself deposits more if its residues can form Ni3C (which is unstable to its elements at 300 °C, and so stands for an impure film)"}, "°C": [100, 150, 200, 250, 300, 350, 400], "Ni in a cycle": [0.0086, 0.011, 0.0087, 0.027, 0.076, 2.9], "Si in a cycle": [0.0067, 0, 0, 0.0096, 0.01, 0.032, 0.091], "Ni from the precursor alone, with no sink for its carbon": [0.018, 0.018, 0.013, 0, 0.075, 0.55, 3.0], "Ni from the precursor alone, if its residues can form solids, and its carbon graphite, with no barrier": [0.018, 0.018, 0.013, 0, 0.075, 0.55, 3.0], "still_changing_in_the_last_cycle": "75 to 100, 150, 225 and 275 °C", "earlier_cycles_that_did_grow_where_the_last_doesn't,_if_ten_or_more": {"125 °C": 17, "150 °C": 42, "175 °C": 18, "275 °C": 10}, "C left in broken ligands by its first dose": [15, 16, 17, 17, 17, 17, 16], "at_300_°C_where_the_cycles_give_no_growth": {"left_on_each_nm2": {"Ni*": 7.8, "NiCl*": 4.7, "Ni(cyclo[C(CHCH3)CHCHCHCH])*": 2.3, "cyclo[C(CCH2)CCCHCH]*": 0.05}, "most_limiting_step": "cyclo[C(CHCH3)CHCHCHCH]* → cyclo[C(CHCH3)CHCHCHCH](g), in the dose and purge of Ni(EtCp)2. Its barrier on the bare face is 2.38 eV. Made ten times faster both ways, it raises the growth a few cycles later from 0.076 to 0.26, the most of 13 tried that pile up no residue. Over the last 20 of 200 more cycles the mean growth is 0.26 with that haste, and 0.075 without."}}, "r²SCAN+rVV10": {"outcomes": {"50 to 175 °C": "no growth of NiSi", "200 °C": "no growth of NiSi, with solid SiC favoured", "225 to 400 °C": "no growth of NiSi, with solid C favoured", "425 to 450 °C": "unlimited growth, off the film's composition, with solid C favoured", "475 °C": "no growth of NiSi, with solid SiC favoured", "500 to 625 °C": "no growth of NiSi, with solid SiC favoured; the precursor by itself deposits more if its residues can form Ni3C (which is unstable to its elements at 300 °C, and so stands for an impure film)", "650 °C": "no growth of NiSi, with solid C favoured; the precursor by itself deposits more if its residues can form Ni3C (which is unstable to its elements at 300 °C, and so stands for an impure film)"}, "°C": [100, 150, 200, 250, 300, 350, 400], "Ni in a cycle": [0, 0.013, 0.048, 0.0054, 0.019, 0.036, 0.13], "Si in a cycle": [0.012, 0.011, 0, 0, 0, 0.011, 0.048], "Ni from the precursor alone, with no sink for its carbon": [0, 0.013, 0.01, 0.0056, 0.027, 0.026, 0.13], "Ni from the precursor alone, if its residues can form solids, and its carbon graphite, with no barrier": [0, 0.013, 0.01, 0.0056, 0.027, 0.026, 0.13], "still_changing_in_the_last_cycle": "150, 225 to 250, 325, 450 to 500 and 625 to 650 °C", "earlier_cycles_that_did_grow_where_the_last_doesn't,_if_ten_or_more": {"200 °C": 18, "225 °C": 24, "250 °C": 18, "275 °C": 10, "375 °C": 15, "400 °C": 18}, "C left in broken ligands by its first dose": [17, 14, 16, 17, 17, 17, 17], "at_400_°C_where_the_cycles_give_no_growth": {"left_on_each_nm2": {"NiCl*": 4.4, "Ni*": 4.1, "cyclo[C(CCH2)CCCHCH]*": 2.2, "Ni(cyclo[C(CHCH3)CHCHCHCH])*": 0.35}, "most_limiting_step": "None was confirmed. Making SiH3Cl* → SiH2Cl* + H* ten times faster both ways raises the growth a few cycles later from 0.13 to 2, the most of 13 tried that pile up no residue, but that gain fades. Over the last 20 of 200 more cycles the mean growth is 0.0023 with that haste, and 0.13 without. No other step was followed so long."}}, "optB88-vdW": {"outcomes": {"50 to 275 °C": "no growth of NiSi", "300 to 650 °C": "unlimited growth, off the film's composition, with solid C favoured"}, "°C": [100, 150, 200, 250, 300, 350, 400], "Ni in a cycle": [0.012, 0, 0.023, 0.037, 0.25, 1.7, 8.7], "Si in a cycle": [0.0059, 0, 0.0082, 0.013, 0.028, 0.076, 0.18], "Ni from the precursor alone, with no sink for its carbon": [0.023, 0.0077, 0, 0.028, 0.24, 1.7, 8.6], "Ni from the precursor alone, if its residues can form solids, and its carbon graphite, with no barrier": [0.023, 0.0077, 0, 0.028, 0.24, 1.7, 8.6], "still_changing_in_the_last_cycle": "75 and 200 °C", "earlier_cycles_that_did_grow_where_the_last_doesn't,_if_ten_or_more": {"125 °C": 13, "150 °C": 31, "175 °C": 13}, "C left in broken ligands by its first dose": [16, 14, 17, 17, 17, 17, 16], "at_275_°C_where_the_cycles_give_no_growth": {"left_on_each_nm2": {"Ni*": 7.0, "NiCl*": 4.7, "Ni(cyclo[C(CHCH3)CHCHCHCH])*": 2.4, "H*": 0.06}, "most_limiting_step": "SiH3Cl* → SiH2Cl* + H*, in the dose and purge of SiH3Cl. Its barrier on the bare face is 0.22 eV. Made ten times faster both ways, it raises the growth a few cycles later from 0.087 to 0.35, the most of 15 tried that pile up no residue. Over the last 20 of 200 more cycles the mean growth is 1.6 with that haste, and 0.086 without."}}, "RPBE": {"outcomes": {"50 to 650 °C": "no growth of NiSi"}, "°C": [100, 150, 200, 250, 300, 350, 400], "Ni in a cycle": [0, 0, 0, 0, 0, 0, 0.0053], "Si in a cycle": [0, 0, 0, 0, 0, 0, 0.0063], "Ni from the precursor alone, with no sink for its carbon": [0, 0, 0, 0, 0, 0, 0], "Ni from the precursor alone, if its residues can form solids, and its carbon graphite, with no barrier": [0, 0, 0, 0, 0, 0, 0], "still_changing_in_the_last_cycle": "500 to 525 and 650 °C", "C left in broken ligands by its first dose": [0, 0, 0, 0, 0, 0, 0], "at_400_°C_where_the_cycles_give_no_growth": {"left_on_each_nm2": {"Si*": 2.6, "Ni*": 1.7}, "most_limiting_step": "None was confirmed. Making SiH3Cl* → SiH2Cl* + H* ten times faster both ways raises the growth a few cycles later from 0.0053 to 0.046, the most of 14 tried that pile up no residue, but that gain fades. Over the last 20 of 200 more cycles the mean growth is 0.0016 with that haste, and 0.0045 without. No other step was followed so long."}}, "rev-vdW-DF2, if every adsorbate crowds every other": {"50 to 425 °C": "no growth of NiSi", "450 to 525 °C": "self-limited growth, off the film's composition", "550 °C": "self-limited growth, off the film's composition; a dose converts or removes nearly all of the main solid within reach, so the amounts may depend on that assumed depth", "575 to 600 °C": "self-limited growth; a dose converts or removes nearly all of the main solid within reach, so the amounts may depend on that assumed depth", "625 to 650 °C": "no growth of NiSi"}, "rev-vdW-DF2, if a metal atom can join or leave the film with one halogen, as at a kink": {"50 to 175 °C": "no growth of NiSi", "200 to 300 °C": "no growth of NiSi, with solid C favoured", "325 to 550 °C": "unlimited growth, off the film's composition, with solid C favoured", "575 to 650 °C": "unlimited growth, off the film's composition, with solid C favoured; the precursor by itself deposits more if its residues can form Ni3C (which is unstable to its elements at 300 °C, and so stands for an impure film)"}}, "one_simulated_cycle": {"about": "Cycle 100 of rev-vdW-DF2's simulation at 325 °C, on each nm². Only the largest amounts are given.", "doses": [{"dose": "Ni(EtCp)2", "gases_given_off_less_taken_up": {"cyclo[C(CHCH3)CHCHCHCH](g)": 0.4, "Ni(EtCp)2(g)": -0.2, "H2(g)": 0.2}, "left_after_its_purge": {"Ni*": 7.8, "NiCl*": 4.7, "Ni(cyclo[C(CHCH3)CHCHCHCH])*": 2.2, "cyclo[C(CCH2)CCCHCH]*": 0.16}, "change_in_solids": {"Ni(s)": 0.2}}, {"dose": "SiH3Cl", "gases_given_off_less_taken_up": {"H2(g)": 0.054, "SiH3Cl(g)": -0.036, "SiCl2(g)": 0.018}, "left_after_its_purge": {"Ni*": 7.8, "NiCl*": 4.7, "Ni(cyclo[C(CHCH3)CHCHCHCH])*": 2.2, "cyclo[C(CCH2)CCCHCH]*": 0.16}, "change_in_solids": {"Ni(s)": -0.047}}]}, "simulated_window_up_to_400_°C": {"rev-vdW-DF2": "none", "r²SCAN+rVV10": "none", "optB88-vdW": "none", "RPBE": "none", "agreement": "No functional has one.", "rev-vdW-DF2, if every adsorbate crowds every other": "none", "rev-vdW-DF2, if a metal atom can join or leave the film with one halogen, as at a kink": "none"}}